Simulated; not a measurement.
{"formula": "Cu2Au3Al2", "space_group": "C2/m", "property": "optical response and colour of a metal", "method": {"name": "r²SCAN", "program": "dft", "known_error": "In our tests on 21 metals, its reflectance near 633 nm missed the measured one by 4 percentage points in the median, but by 19 to 28 in copper, TiN and AuAl₂, and in an earlier test by 38 in VN."}, "notes": ["The spectrum is that of independent particles, without local fields or spin–orbit coupling. The free electrons' damping isn't calculated, but taken as 0.1 eV. The transitions between bands are smeared by 0.1 eV, and their lifetimes, which would smooth peaks and dips, are left out.", "A reflectance is a flat surface's at normal incidence, and the colour is that of its mirror reflection in daylight. They and ε are means over polarisations. The film is free-standing and has that mean ε, and the sunlight is AM1.5G. The sphere is far smaller than the wavelength, and a value for a range is a mean over photon energy.", "r²SCAN puts the filled d bands of Cu and Au too high, so any transitions from them begin too low, in a true metal by some tenths of an eV.", "The lowest plasmon is taken as the first energy at which ε₁ rises through zero with an ε₂ under 2, or under 5 if that zero is sharp. The strongest peak of energy loss can lie far higher. Over 8 eV ε₁ often grazes zero, so the plasmon can be many eV wide, and another zero could have counted. Its energy hasn't been tested against measurement."], "caution": "The crystal's structure or ground state is in some doubt; see the notes after the results.", "values": {"unscreened_plasma_energy_of_free_electrons_eV": 6.99, "least_unscreened_plasma_energy_over_polarisations_eV": 6.55, "polarisation_of_plasmon_and_onset": "in the direction in which the crystal conducts best", "lowest_plasmon_eV": 12.51, "interband_onset_eV": null, "reflectance_percent": {"450 nm": 60, "550 nm": 66, "633 nm": 69, "650 nm": 70}, "permittivity_at_633_nm": {"ε1": -13, "ε2": 16}, "interband_ε2": {"0.5 eV": 67, "0.75 eV": 45, "1 eV": 38, "1.25 eV": 30, "1.5 eV": 21, "2 eV": 15, "3 eV": 9.8, "5 eV": 5.5}, "plasmonic_quality_−ε1/ε2_at_633_nm": 0.81, "colour_CIELAB": {"L*": 85, "a*": 1, "b*": 5, "C*": 5}, "sunlight_absorbed_by_an_opaque_piece_percent": 27, "daylight_through_a_10_nm_film_percent": 27, "width_of_hyperbolic_range_eV": 0.0, "absorption_of_a_small_sphere_in_water_um2_per_um3": {"400 to 700 nm": 19, "700 to 1350 nm": 3.1}, "mean_interband_ε2_from_800_to_2500_nm": 38}, "structure": {"cell": {"a": 11.289, "b": 2.961, "c": 6.608, "beta": 105.72}, "sites": [["Cu", "4i", 0.119, 0, 0.4241], ["Au", "2a", 0, 0, 0], ["Au", "4i", 0.2694, 0, 0.8106], ["Al", "4i", 0.4279, 0, 0.2858]], "relaxed_in": "r²SCAN", "starting_structure": "a calculated one from the Alexandria database"}, "ground_state": {"method": "r²SCAN", "program": "dft", "energy_above_hull_meV_per_atom": 81, "magnetic_order": "none"}, "notes_on_the_results": {"notes": ["The free electrons' plasma energy is 6.99 eV (7.3 along b, 7.1 at 14° from a and 6.6 at 29° from c). The plasmon is given for light polarised in the direction in which the crystal conducts best. That polarisation's ε₁ first rises through zero at 11.57 eV, but with an ε₂ of 2.1 that is too damped to count as a plasmon. With such a loss a zero counts only if its width is under a fifth of its energy, and this one's width is more than that energy. The lowest zero that is sharp, or has little loss, is the plasmon at 12.51 eV.", "For light polarised in the direction in which the crystal conducts best, the ε₂ of the transitions between bands is already over 1 at 0.3 eV, the lowest energy that is looked at, so no onset is given. A clear window, in which it stays under 1 just above the plasmon, is looked for only where the plasmon lies under 5 eV.", "At 633 nm, depending on the polarisation, the reflectance runs from 67 to 74%, a contrast of 7 points.", "The absorption of a small sphere of it in water has no strong, clear peak between 0.5 and 5 eV, but rises to 86 μm² per μm³ by 5 eV. The sphere's plasmon needs ε₁ near −3.5 and a small ε₂.", "The remaining notes are on the crystal's structure and ground state.", "Started from a learned potential's guess instead, DFT relaxes the crystal into another form, with space group C2/m and 14.90 Å³ per atom, which is 41 meV per atom lower, and which the energy above the hull doesn't count."]}, "run_times": {"this_property": ["r²SCAN single point with independent-particle optics (7 atoms, 540 k-points, 270-point k-mesh for the optics, 85 bands, k·p interpolation between the k-points): 52 s on 4 vCPUs (AMD EPYC)."]}}